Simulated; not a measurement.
{"formula": "BaSr3Si2", "space_group": "Pmc2_1", "property": "band gap", "method": {"name": "HSE06, without phonons or spin–orbit coupling, but for the values that name the coupling", "program": "dft"}, "structure": {"cell": {"a": 5.198, "b": 9.618, "c": 8.353}, "sites": [["Ba", "2a", 0, 0.0756, 0], ["Sr", "2a", 0, 0.3314, 0.3726], ["Sr", "2b", 0.5, 0.174, 0.6678], ["Sr", "2b", 0.5, 0.4254, 0.0439], ["Si", "2a", 0, 0.3547, 0.7589], ["Si", "2b", 0.5, 0.1516, 0.2786]], "relaxed_in": "r²SCAN", "starting_structure": "a calculated one from the Alexandria database"}, "values": {"band_gap_eV": 0.54, "gap_type": "direct", "valence_top_at": "Γ", "conduction_bottom_at": "Γ", "least_direct_gap_eV": 0.54, "band_gap_with_spin_orbit_eV": 0.54}, "ground_state": {"method": "r²SCAN", "program": "dft", "energy_above_hull_meV_per_atom": 4, "band_gap_eV": 0.34, "magnetic_order": "none"}, "notes_on_the_results": {"notes": ["Spin–orbit coupling doesn't change the gap in r²SCAN on this structure, and so is taken not to change HSE06's."], "on_the_method": {"known_error": "In our tests on 27 semiconductors to which it gave under 1 eV, HSE06 missed the measured gap by 0.2 eV on average."}}, "run_times": {"this_property": ["HSE06 single point with band energies (12 atoms, 54 k-points, bands at 7 k-points): 42 s on 32 vCPUs (AMD EPYC).", "r²SCAN+SOC single point with band energies (12 atoms, 54 k-points, with a search for the band edges over many further k-points): 2.2 min on 16 vCPUs (AMD EPYC).", "Together these used 58 vCPU-minutes.", "Of these, the runs added for a study of the band edges with spin–orbit coupling (methods run: r²SCAN+SOC) used 35 vCPU-minutes.", "A calculation may also rest on runs that weren't added for it."]}}